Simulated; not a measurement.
{"formula": "C13H18BrClO3", "space_group": "P2_1", "property": "spin–orbit splittings at the band edges", "method": {"name": "r²SCAN with spin–orbit coupling", "program": "dft", "known_error": "In our tests on 11 semiconductors with no atom heavier than tellurium, r²SCAN's split-off energies were typically 5% under the measured ones (in Carrier and Wei, arXiv:cond-mat/0403409), while its gaps are usually too narrow, and its spin splittings have had only one test against measurement (Sakano et al., arXiv:1205.3005)."}, "notes": ["The bands, and so the gap, were made self-consistent with spin–orbit coupling, with no atom moved.", "Coordinates of k are in the reciprocal axes of the conventional cell.", "The remaining notes are on the crystal's structure and ground state.", "In a crystal of molecules, the gap in r²SCAN+rVV10 was typically 35 to 45% narrower than by G₀W₀ in our tests."], "values": {"r²SCAN_gap_without_the_coupling_eV": 4.33, "r²SCAN_gap_with_the_coupling_eV": 4.31, "valence_top_at": "zone-boundary point k = (0.5, 0, −0.5)", "conduction_bottom_at": "near k = (0.08, 0, 0)", "valence_spin_splitting_meV": 0, "valence_spin_splitting_coefficient_α_eV_Å": "under 0.05", "conduction_spin_splitting_meV": 1, "conduction_spin_splitting_coefficient_α_eV_Å": "under 0.05"}, "structure": {"cell": {"a": 5.907, "b": 12.077, "c": 9.371, "beta": 90.68}, "sites": [["C", "2a", 0.0098, 0.0079, 0.0095], ["C", "2a", 0.0435, 0.3992, 0.1921], ["C", "2a", 0.1205, 0.491, 0.1294], ["C", "2a", 0.1386, 0.5, 0.8601], ["C", "2a", 0.1405, 0.8522, 0.8947], ["C", "2a", 0.2102, 0.6809, 0.2222], ["C", "2a", 0.2546, 0.1355, 0.1276], ["C", "2a", 0.3041, 0.5674, 0.1771], ["C", "2a", 0.3732, 0.0972, 0.6502], ["C", "2a", 0.4015, 0.7568, 0.2711], ["C", "2a", 0.3933, 0.7044, 0.5338], ["C", "2a", 0.4429, 0.5174, 0.3007], ["C", "2a", 0.4681, 0.2081, 0.6012], ["H", "2a", 0.0353, 0.4871, 0.7645], ["H", "2a", 0.0995, 0.3617, 0.291], ["H", "2a", 0.0903, 0.669, 0.3085], ["H", "2a", 0.119, 0.7195, 0.1339], ["H", "2a", 0.137, 0.1631, 0.2094], ["H", "2a", 0.235, 0.5764, 0.8487], ["H", "2a", 0.2537, 0.4298, 0.8709], ["H", "2a", 0.2515, 0.1109, 0.735], ["H", "2a", 0.2511, 0.6473, 0.5219], ["H", "2a", 0.3353, 0.8378, 0.3014], ["H", "2a", 0.3545, 0.066, 0.1687], ["H", "2a", 0.3316, 0.4982, 0.3896], ["H", "2a", 0.3252, 0.7863, 0.5562], ["H", "2a", 0.3677, 0.2028, 0.099], ["H", "2a", 0.4163, 0.5814, 0.086], ["H", "2a", 0.4795, 0.9396, 0.7324], ["H", "2a", 0.5039, 0.1778, 0.3754], ["H", "2a", 0.5183, 0.7698, 0.1828], ["O", "2a", 0.1357, 0.105, 0.9996], ["O", "2a", 0.1684, 0.9148, 0.014], ["O", "2a", 0.257, 0.7716, 0.873], ["Br", "2a", 0.1903, 0.0237, 0.4985], ["Cl", "2a", 0.229, 0.3026, 0.5654]], "relaxed_in": "r²SCAN+rVV10", "starting_structure": "a measured one from the Crystallography Open Database"}, "ground_state": {"method": "r²SCAN+rVV10", "program": "dft", "energy_above_hull_meV_per_atom": 161, "magnetic_order": "none"}, "notes_on_the_results": {"notes": ["Without the coupling, neither edge is a threefold level that lies clear of the other bands, so no split-off energy is given.", "Spins at the valence edge: the band's two branches lie within 1 meV of each other. Near the zone-boundary point k = (0.5, 0, −0.5) they have no splitting that is linear in k, or one with a coefficient under 0.05 eV Å. The fit gives about 0.042, which is too small to be resolved here.", "Spins at the conduction edge: the band's two branches lie within 1 meV of each other. Near Γ they have no splitting that is linear in k, or one with a coefficient under 0.05 eV Å. The fit gives about 0.006, which is too small to be resolved here."]}, "run_times": {"this_property": ["r²SCAN single point, 2 runs (72 atoms): 25 s (16 k-points) and 42 s (60 k-points) on 16 vCPUs (Intel Xeon).", "r²SCAN single point with band energies, 3 runs (72 atoms, 16 k-points): from 26 s (bands at 10 k-points) to 67 s (bands at 63 k-points) on 16 vCPUs (Intel Xeon), summing to 2.0 min.", "r²SCAN+SOC single point with band energies (72 atoms, 16 k-points, with a search for the band edges over many further k-points): 3.6 min on 16 vCPUs (Intel Xeon).", "Together these used 1.8 vCPU-hours."]}}